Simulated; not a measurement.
{"formula": "AuGeP", "space_group": "C2", "property": "relaxed structure and formation energy", "method": {"name": "r²SCAN", "program": "our DFT code", "known_error": "On compounds other than oxides and halides in our tests, it missed measured formation enthalpies by 0.06 eV per atom and volumes by 1.6% on average. Its competing phases and elements may have used one too. Put on one zero, their energies agreed within 0.13 meV per atom in nine of ten, but about one magnetic run in fifty ended in another state."}, "notes": ["A learned potential took the relaxation's first steps, and DFT finished it. No distortion of lower symmetry was looked for, except any that an order of spins or orbitals brings, so the crystal may be unstable against one.", "The values with spin–orbit coupling rest on a further run, with no atom moved. All the others leave it out. In our tests on six compounds, our DFT code and VASP differed by 0.01 eV per atom on average in the coupling's effect on the formation energy.", "The hull is built from a list of measured and predicted phases of these elements, in the same method. Most of those were relaxed by a learned potential and then loosely by DFT, which in a few left the potential's cell as it was.", "In our tests the cohesive energies of 22 transition metals missed by 0.4 eV per atom on average, and a compound carries its elements' errors in proportion.", "The formation energy is relative to fcc Au, diamond Ge and black P (measured enthalpies usually start from red P or else from white P, which lies higher)."], "caution": "Some of these results are doubtful; see the notes after them.", "structure": {"cell": {"a": 7.347, "b": 6.091, "c": 6.162, "beta": 119.51}, "sites": [["Au", "4c", 0.2456, 0, 0.2577], ["Ge", "4c", 0.1901, 0.381, 0.0845], ["P", "4c", 0.1723, 0.1295, 0.579]], "relaxed_in": "r²SCAN", "before_relaxation": {"source": "a guess, made by putting other elements into another crystal's structure, and relaxing or resizing it with learned potentials", "space_group": "C2", "cell": {"a": 7.407, "b": 6.121, "c": 6.194, "beta": 120.22}, "sites": [["Au", "4c", 0.2468, 0, 0.2577], ["Ge", "4c", 0.1907, 0.3806, 0.0834], ["P", "4c", 0.1717, 0.1285, 0.5782]]}}, "values": {"formation_energy_eV_per_atom": -0.147, "energy_above_hull_meV_per_atom": 35, "cohesive_energy_eV_per_atom": 3.71, "band_gap_eV": 0.44, "gap_is_direct": false, "least_direct_gap_eV": 0.95, "density_g_per_cm3": 8.32, "volume_Å3_per_atom": 20.0, "magnetic_order": "none", "formation_energy_with_spin_orbit_eV_per_atom": -0.164, "band_gap_with_spin_orbit_eV": 0.39, "least_direct_gap_with_spin_orbit_eV": 0.89, "dimensions_of_bonding": 3, "is_polar": true, "nearest_neighbours_Å": {"P–P": 2.22, "Ge–P": 2.36, "Au–P": 2.42}, "neighbours": {"Au": "2 P at 2.42 and 2.43 Å and 2 Ge at 2.49 and 2.50 Å [AuP₂Ge₂ square, angles 88 to 94°; 1 more P at 3.57 Å]", "Ge": "1 P at 2.36 Å, 1 Ge at 2.45 Å and 2 Au at 2.49 and 2.50 Å [2 more P at 3.42 to 3.47 Å]", "P": "1 P at 2.22 Å, 1 Ge at 2.36 Å and 2 Au at 2.42 and 2.43 Å"}, "shortest_distances_of_other_pairs_Å": {"Au–Au": 3.44}, "lowest_mixture_of_other_formulas": [{"formula": "AuP", "space_group": "Imma", "share_of_atoms": 0.667, "formation_energy_eV_per_atom": -0.157, "structure_is_from": "Alexandria"}, {"formula": "Ge", "share_of_atoms": 0.333}], "energy_above_that_mixture_meV_per_atom": -42}, "notes_on_the_results": {"notes": ["With a gap as narrow as this crystal's, r²SCAN can put the wrong valley lowest, as it does in Ge.", "The crystal lies 35 meV per atom above another structure of this formula, one from our own calculations in space group Cc. That structure has a formation energy of −0.181 eV per atom and 20.0 Å³ per atom, and is listed with 6 atoms in its primitive cell. On its own mesh of k-points, that structure's gap is 0.7 eV in r²SCAN (a full calculation, which looks between those k-points, may find it up to 1 eV narrower, or closed).", "The relaxed crystal is itself among the listed phases, one built by analogy with a form of AuGeAs.", "No moments survive from a start with parallel spins.", "The band gap is indirect, from a point near k = (0.36, 0, −0.41) to a point near k = (0.54, 0, −0.68). At their nearest, the two edges' k-points lie 0.28 Å⁻¹ apart. The least direct gap lies at a point near k = (0.41, 0.47, −0.51). Here k is in the reciprocal axes of the conventional cell.", "In r²SCAN, a gap as narrow as this crystal's is often half the real one, or less."]}, "run_times": {"relaxation_and_ground_state": ["The learned potential PET-MAD, first guess at the structure, which DFT may not use (6 atoms): 13 s on 4 vCPUs (Intel Xeon).", "Our DFT code, r²SCAN single point, 4 runs (6 atoms): from 8 s (100 k-points) to 18 s (360 k-points) on 4 vCPUs (AMD EPYC), summing to 52 s.", "Our DFT code, r²SCAN relaxation (6 atoms, 144 k-points, 7 steps): 18 s on 4 vCPUs (AMD EPYC).", "Our DFT code, r²SCAN single point with band energies (6 atoms, 175 k-points, bands at 300 k-points): 11 s on 16 vCPUs (AMD EPYC).", "Our DFT code, r²SCAN single point with band energies, 4 runs (6 atoms, 175 k-points): from 10 s (bands at 15 k-points) to 16 s (bands at 79 k-points) on 4 vCPUs (AMD EPYC), summing to 51 s.", "Our DFT code, r²SCAN+SOC single point with band energies (6 atoms, 100 k-points, bands at 15 k-points): 10 s on 16 vCPUs (AMD EPYC).", "Together these used 15 vCPU-minutes."]}}